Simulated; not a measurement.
{"formula": "Rb2Mg(SeO4)2·6H2O", "space_group": "P2_1/c", "property": "orbital make-up of the electronic states", "method": {"name": "r²SCAN, with Löwdin's projections of the states", "program": "our DFT code", "known_error": "In our tests on 61 crystals, our DFT code and VASP agreed within 0.05 eV on a centre and 1 point on a share nine times in ten, but another choice of orbitals often changes a share by 10 to 60% of itself, and typically moves a centre by 0.1 eV, or by 0.3 for an early metal's d and 0.7 for a metal's p."}, "notes": ["Our DFT code projects the states on free atoms' orbitals, made orthogonal by Löwdin's method, and our own script averages over energy, so counts and shares are approximate.", "A shell's centre is the mean energy of the middle 80% of its filled states, over all its element's atoms, and its marks are the means around their 10% and 90% points. Its count includes its share of the bonds, so a formally empty shell has one too.", "What a shell has below the lowest energy that is counted, as in the 2s bands of N, O and F, is left out, so its count can be short.", "Energies are from the valence-band top, and states are counted down to −12 eV, or −17 for Rb 4p. A shell may have gaps between its marks, so its centre is a mean and needn't be a level. Weight in a distant band can pull a mark far out, and the centre too.", "The shares of the highest filled and the lowest empty state are means over any states that are degenerate with them. Those within 0.3 eV can differ, since a flatter band nearby can outweigh that state.", "These states are calculated without spin–orbit coupling, which would split Rb 4p and Se 4p.", "The remaining notes are on the crystal's structure and ground state.", "The gap in r²SCAN is typically 20 to 30% too narrow, by our tests."], "caution": "Some of these results are doubtful; see the notes after them.", "structure": {"cell": {"a": 6.348, "b": 12.575, "c": 9.351, "beta": 104.97}, "sites": [["Rb", "4e", 0.3382, 0.1559, 0.6322], ["Mg", "2a", 0, 0, 0], ["H", "4e", -0.0057, 0.1841, 0.8534], ["H", "4e", 0.0737, 0.5949, 0.7664], ["H", "4e", 0.0927, 0.1255, 0.2401], ["H", "4e", 0.3153, 0.0884, 0.2091], ["H", "4e", 0.3294, 0.6385, 0.5258], ["H", "4e", 0.3374, 0.5575, 0.401], ["Se", "4e", 0.2721, 0.6373, 0.0956], ["O", "4e", 0.0195, 0.109, 0.8336], ["O", "4e", 0.0406, 0.68, 0.1258], ["O", "4e", 0.1632, 0.1078, 0.1616], ["O", "4e", 0.2256, 0.5675, 0.9423], ["O", "4e", 0.2889, 0.5656, 0.4918], ["O", "4e", 0.403, 0.5606, 0.2335], ["O", "4e", 0.431, 0.7395, 0.0867]], "relaxed_in": "r²SCAN", "starting_structure": "a measured one from the Crystallography Open Database"}, "values": {"filled_shells": {"Rb 4p": {"electrons_per_atom": 6.0, "centre_eV": -7.89, "lower_mark_eV": -8.0, "upper_mark_eV": -7.8}, "H 1s": {"electrons_per_atom": 0.4, "centre_eV": -6.28, "lower_mark_eV": -7.3, "upper_mark_eV": -3.6}, "Se 4p": {"electrons_per_atom": 1.4, "centre_eV": -4.61, "lower_mark_eV": -5.7, "upper_mark_eV": -3.2}, "O 2p": {"electrons_per_atom": 5.0, "centre_eV": -2.27, "lower_mark_eV": -6.3, "upper_mark_eV": -0.1}}, "shares_within_0.3_eV_of_the_valence_band_top_percent": {"O 2p": 99, "the rest": 1}, "shares_within_0.3_eV_of_the_conduction_band_bottom_percent": {"O 2p": 25, "H 1s": 8, "the rest": 67}, "shares_of_the_highest_filled_state_percent": {"O 2p": 99, "the rest": 1}, "shares_of_the_lowest_empty_state_percent": {"O 2p": 22, "H 1s": 8, "the rest": 70}}, "ground_state": {"method": "r²SCAN", "program": "our DFT code", "energy_above_hull_meV_per_atom": 0, "magnetic_order": "none"}, "notes_on_the_results": {"notes": ["The highest energy at which Rb 4p holds most of the states is −7.75 eV, and the next band begins 0.80 eV above that.", "The rest of the states lies in shells that aren't named, such as most elements' outer s, or in no orbital, as between the atoms. At the conduction-band bottom it is so large that the named shells are a poor description. Most metals' empty p shells aren't projected on, so their neighbours' counts and shares take in part of that weight."]}, "run_times": {"this_property": ["Our DFT code, r²SCAN single point with density of states (62 atoms, 36 k-points, 270-point k-mesh for the density of states): 2.1 min on 16 vCPUs (AMD EPYC)."]}}